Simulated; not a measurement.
{"formula": "CaV2O6", "space_group": "C2/m", "property": "point defect", "of": {"defect": "Si on V's site"}, "method": {"name": "r²SCAN supercell at one k-point, searched from several starting structures in PBEsol, relaxed in VASP, given its energies by single points in our DFT code, corrected for its size, and set against HSE06's band edges", "program": "VASP 6.6.1 for the supercells' structures, with our DFT code for their energies, our DFT code for the band edges and the permittivity, and pydefect 0.10.1 for the correction", "known_error": "Twenty-four acceptors' levels were 0.26 eV from measured ones on average, and mostly too deep; formation energies were 0.5 eV off for Schottky and Frenkel pairs, nearly all in halides, and a like calculation of neutral oxygen vacancies was 0.8 eV off. All those tests but the oxygen vacancies' had VASP's energies for the supercells, and not our DFT code's. The cells weren't relaxed again in our DFT code, which would usually change the energies only slightly. A capture's relaxation and emission peak are more sensitive to that."}, "notes": ["Charges from +1 to −1 were calculated, in a supercell of 54 atoms whose images lie 9.5 Å apart. There, at one mean-value k-point, away from Γ, VASP relaxed eleven defect structures with PBEsol, and then, with r²SCAN, the best at each charge that the defect held. A relaxation stops, often at its first step in the second functional, once it is predicted to gain under 4 meV more in the first or 8 meV in the second, and that gain is counted. One that runs out of steps may have up to 50 meV left. The size correction (after Kumagai and Oba) uses a static permittivity of 7.4 to 17.5 by axis.", "O₂ is taken as no richer than at 1000 K and 1 bar, and all else is at 0 K.", "Each charge's spin was chosen at a k-point that splits degenerate levels, and in PBEsol unless another came close there, so a higher one may be the true one. Only the nearest neighbours are listed, so longer bonds may be left out. In such a compound of V, HSE06's gap may be too wide as well as too narrow, and the levels' depths err with it. The edges' error also passes into the formation energies of charged states, and of those with a shallow or localised carrier.", "The remaining notes are on the crystal's structure and ground state.", "A crystal with this formula and space group has been made, but this one began from another, predicted structure, and needn't have the same arrangement of atoms.", "In our tests on thirteen oxides of pentavalent V, the gap in r²SCAN was from 13% narrower than the measured one to 30% wider, and more often wider."], "caution": "Some of these results are doubtful; see the notes after them.", "values": {"host_band_gap_eV": 4.51, "stable_charges": [0, -1], "further_charges_may_be_stable": true, "transition_levels": [{"charges": "0/-1", "above_valence_band_eV": 2.17, "below_conduction_band_eV": 2.33}], "formation_energy_with_fermi_level_at_valence_band_top_eV": {"0": 2.67, "-1": 4.85}, "formation_energy_with_fermi_level_in_mid_gap_eV": 2.59, "growth_for_these_energies": {"favours_the_defect": "most", "chemical_potentials_from_elements_at_0_K_eV": {"Si": -6.86, "V": -6.02}, "in_equilibrium_with": ["O₂ gas at 1000 K and 1 bar", "solid Ca₂V₂O₇ from the Materials Project", "solid SiO₂ from the Materials Project"]}, "unpaired_electrons": {"0": 1, "-1": 0}, "capture_of_a_carrier": {"charge_before": 0, "captures": "electron", "zero_phonon_line_eV": 2.33, "relaxation_energy_eV": 1.12, "mean_phonon_energy_meV": 65, "huang_rhys_factor": 17.1, "classical_barrier_to_nonradiative_capture_eV": 0.33, "emission_peak_if_radiative_eV": 1.22, "emission_width_at_300_K_eV": 0.69}}, "structure": {"cell": {"a": 10.111, "b": 3.636, "c": 7.131, "beta": 103.51}, "sites": [["Ca", "2a", 0, 0, 0], ["V", "4i", 0.2362, 0, 0.6712], ["O", "4i", 0.0901, 0, 0.7282], ["O", "4i", 0.246, 0, 0.3964], ["O", "4i", 0.36, 0, 0.874]], "relaxed_in": "r²SCAN", "starting_structure": "a calculated one from the Alexandria database"}, "ground_state": {"method": "r²SCAN", "program": "our DFT code", "energy_above_hull_meV_per_atom": 0, "magnetic_order": "none"}, "notes_on_the_results": {"notes": ["Aligned by the mean electrostatic potential, HSE06's valence-band top lies 0.72 eV below r²SCAN's, and its conduction-band bottom 0.63 eV above r²SCAN's, whose gap is 3.16 eV with the supercell's settings. Unless it is said below, a deep level stays put while those edges move, so its depth changes by that edge's shift.", "The formation energies and levels are from single points in our DFT code with r²SCAN, at the same k-point, on the structures that VASP relaxed: the perfect cell's and the defect's at charges of +1, 0 and −1. The elements' energies are our DFT code's too, as the chemical potentials are. The structures, the spins, the orbitals that decide which states count and the relaxation that follows a capture are VASP's. So are r²SCAN's own gap and band edges above, and the energy by which the perfect crystal traps a carrier, which therefore compares only roughly with the energies here.", "At a charge of −1, it has 5 O at 1.59 to 1.92 Å, where V had 4 O at 1.62 to 1.90 Å. At a charge of 0, with one unpaired electron and 76% of the atoms' spin on one O, it has 5 O at 1.60 to 1.82 Å, where V had 4 O at 1.62 to 1.90 Å. At a charge of +1, with two unpaired electrons and 72% of the atoms' spin on two O, it has 5 O at 1.66 to 1.76 Å, where V had 4 O at 1.62 to 1.90 Å, and lies 0.3 Å off the site.", "At a charge of 0 the defect can capture an electron from the conduction-band bottom, which frees 2.33 eV. The atoms then move, by 2.2 amu^½ Å in mass-weighted distance, and give 1.12 eV to phonons, so the emission peaks at 1.22 eV. Of that relaxation, 0.32 eV is the correction for the cell's size, mostly for the ions' polarisation beyond it. The motion and its forces are only those within the cell. By the forces that set off that motion, the phonons' mean energy is 65 meV, and so the Huang–Rhys factor is 17. That makes the band 0.64 eV wide at half its height in the cold, and 0.69 eV at 300 K. The two states' parabolas cross 0.33 eV up, which is the classical barrier to capture without light. Any error in HSE06's gap passes into these energies. Stiff modes rule the phonons' mean energy, so the Huang–Rhys factor is a lower bound. The electron is taken from its band's edge, though by this method it first traps itself in this crystal, by 0.58 eV, which would lower the zero-phonon line by as much. In our tests in GaN, this method's emission peaks were 0.15 to 0.9 eV too low.", "At a charge of +1, but for the move of the valence-band top to HSE06's, holes are bound hardly more deeply than in the perfect crystal, if at all, and may lie on the host. So that charge isn't counted. Whether a charge more positive than 0 is stable isn't known, since that turns on an energy that this method can't give.", "These numbers aren't settled, and are only for information. With the Fermi level at the valence-band top, the formation energy came out at 1.95 eV at a charge of +1. Counted from the valence-band top, the runs put the level (+1/0) at 0.72 eV."]}, "run_times": {"this_property": ["Our DFT code, r²SCAN single point (9 atoms, 100 k-points): 7 s on 4 vCPUs (AMD EPYC).", "Our DFT code, HSE06 single point with band energies (9 atoms, 50 k-points, bands at 4 k-points): 43 s on 16 vCPUs (AMD EPYC).", "Our DFT code, r²SCAN single point with band energies (9 atoms, 162 k-points, bands at 4 k-points): 7 s on 4 vCPUs (AMD EPYC).", "Our DFT code, r²SCAN DFPT Γ-point phonons, permittivity and Born charges with their ground state (9 atoms, 100 k-points, further k-points of its own for the field's response): 17 s on 16 vCPUs (AMD EPYC).", "pydefect, finite-size charge corrections, 12 runs: 2 to 3 s each on 4 vCPUs, summing to 26 s.", "Our DFT code, r²SCAN single point, 4 runs (54 atoms, 1 k-point): from 20 s (charged cell) to 50 s (spin-polarised, charged cell) on 4 vCPUs (Intel Xeon), summing to 2.1 min.", "Its runs, timed or not, include those on the perfect crystal, and any on an element, but not those behind its hull of competing phases."]}}